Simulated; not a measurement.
{"reaction": "SePh2 → SePh + Ph", "what": "Loss of Ph from diphenylselenium as a radical, in the gas", "ligands": {"Ph": "phenyl"}, "about": "Each species is calculated as one uncharged molecule in vacuum, in its lowest form found, whatever its form in a real solid, liquid or vapour. Molecules are chosen to fill series, and some have never been made.", "series": ["Loss of Ph from MPh2 as a radical, in the gas", "Loss of X from SeX2 as a radical, in the gas", "Loss of Ph from SePhZ as a radical, in the gas"], "method": {"program": "The DFT code, in Gaussian basis sets, with all electrons and scalar relativity (X2C).", "structures": "Shapes, conformers and spins were searched with the learned potential OrbMol-v2. The lowest few of each spin were then relaxed in PBE0-D3(BJ), which also gave the harmonic vibrations. That used x2c-TZVPPall on C and H, and the energies' basis on other atoms.", "energies": "Single points on those structures, each with a search for lower electronic states, in x2c-TZVPPall (quadruple zeta from K on) with added diffuse functions, and with no counterpoise correction. Open shells are unrestricted, and so is a singlet where that lowers it. Each species has the spin that is lowest in ωB97M-V, which is the main method. ωB97M(2) is a double hybrid.", "CCSD(T)": "On restricted Hartree–Fock orbitals, in x2c-TZVPPall, plus MP2's change on going to x2c-QZVPPall with added diffuse functions. Hf to Hg instead have cc-pwCVTZ-PP and cc-pwCVQZ-PP, with core potentials. The valence is correlated, with any shells just under it, and the rest is frozen. It isn't extrapolated to a complete basis.", "thermal_terms": "An ideal gas at 1 bar, of rigid rotors with PBE0-D3(BJ)'s unscaled harmonic vibrations. The entropy of modes under about 100 cm⁻¹ is damped by Grimme's formula. Only one conformer counts, so entropies and free energies of floppy molecules are rough. All the methods share these terms, and the spin–orbit shift.", "charges_and_bond_orders": "Intrinsic charges and spin populations come from the DFT code's own form of intrinsic atomic orbitals, and bond orders are Wiberg–Mayer indices in similar orbitals.", "spin_orbit_coupling": "Only degenerate radicals' first-order lowering is counted, from their PBE0 orbitals, or for a free atom from the DFT code's built-in PBE atom."}, "check_against_measurements": "This reaction counts as unchecked, as the check had too few cases like it. On 36 measured main-group bond enthalpies (nearly all to H, halogens or alkyls, and none of them to Ga or In), ωB97M-V is off by a mean of 10 kJ/mol (3.1%), and passes the marks that were set beforehand.", "check_of_the_search": "Of 139 random reactions that were searched again, with 2.5 times the effort and other random starts, 0 of 263 species and 2 of 32 saddles came out over 4 kJ/mol lower. The largest fall in a barrier was 41 kJ/mol (13%). The reaction enthalpies moved by a mean of 0.1 kJ/mol (0.04%). That leaves out 1 whose repeat hadn't ended.", "products_less_reactants": {"enthalpy_at_298_K_kJ_per_mol": {"ωB97M-V": 304.2, "PBE0-D3(BJ)": 300.1, "r²SCAN-D4": 283.2, "ωB97M(2)": 315.2, "CCSD(T)": 308.4}, "agreement": "The 5 values agree on its sign. They span 32 kJ/mol, or 11% of ωB97M-V's.", "its_parts_kJ_per_mol": {"ωB97M-V electronic energy": 313.9, "spin–orbit shift": 0.0, "PBE0-D3(BJ) zero-point energy": -9.5, "heating to 298 K": -0.2}, "PBE0-D3(BJ)_entropy_at_298_K_J_per_mol_K": 177, "ωB97M-V_Gibbs_energy_at_1_bar_kJ_per_mol": {"298 K": 251, "500 K": 213, "700 K": 175}, "D3(BJ)_dispersion's_part_of_PBE0's_value_kJ_per_mol": 17.3}, "the_broken_bond_in_PBE0-D3(BJ)": {"ligand": "Ph", "distances_Å": {"Se–C": 1.911}, "bond_order": 1.0, "relaxed_force_constant_N_per_m": 286, "ligand's_intrinsic_charge_e": -0.1, "ligand's_Bader_charge_e": -0.14, "electronic_energy_to_part_the_unrelaxed_fragments_kJ_per_mol": 320, "their_relaxation_afterwards_kJ_per_mol": {"the rest": -3, "the ligand": -7}}, "ceilings_on_the_rate": {"method": "A rough ceiling, as no path was searched: the equilibrium constant, times the rate at which the two products would rejoin if every collision of hard spheres 5 Å across did so, and at most kT/h. A barrier to rejoining, a change of spin or the need to line up makes the real rate lower, perhaps by powers of ten. It's the forward rate alone, in the high-pressure limit, so a small molecule at a reactor's pressure can be far slower, and a surface far faster. The rates aren't checked against measurements, and an error of 10 kJ/mol changes one 8-fold at 300 °C. The methods share their entropies, whose error can be tenfold too, and isn't in the spread.", "200 °C": {"log10_of_the_rate_per_s": {"ωB97M-V": -14.4, "PBE0-D3(BJ)": -13.9, "r²SCAN-D4": -12.1, "ωB97M(2)": -15.6, "CCSD(T)": -14.8}, "spread_across_methods_in_powers_of_ten": 3.5, "in_ωB97M-V": {"set_by": "the products' parting", "ΔH_kJ_per_mol": 302, "log10_of_the_prefactor_of_exp(−ΔH/RT)_per_s": 19.0}}, "300 °C": {"log10_of_the_rate_per_s": {"ωB97M-V": -8.5, "PBE0-D3(BJ)": -8.1, "r²SCAN-D4": -6.6, "ωB97M(2)": -9.5, "CCSD(T)": -8.9}, "spread_across_methods_in_powers_of_ten": 2.9, "in_ωB97M-V": {"set_by": "the products' parting", "ΔH_kJ_per_mol": 301, "log10_of_the_prefactor_of_exp(−ΔH/RT)_per_s": 19.0}}, "400 °C": {"log10_of_the_rate_per_s": {"ωB97M-V": -4.3, "PBE0-D3(BJ)": -4.0, "r²SCAN-D4": -2.7, "ωB97M(2)": -5.2, "CCSD(T)": -4.7}, "spread_across_methods_in_powers_of_ten": 2.5, "in_ωB97M-V": {"set_by": "the products' parting", "ΔH_kJ_per_mol": 300, "log10_of_the_prefactor_of_exp(−ΔH/RT)_per_s": 18.9}}}, "species": [{"species": "SePh2", "name": "diphenylselenium", "formula": "C12H10Se", "spin": "singlet", "starts_relaxed": {"by the learned potential": 32, "by DFT, until clearly higher": 2}, "in_PBE0-D3(BJ)": {"bonds_to_the_centre": [{"ligand": "Ph", "count": 2, "distances_Å": {"Se–C": 1.911}, "bond_order": 1.0, "relaxed_force_constant_N_per_m": 286, "ligand's_intrinsic_charge_e": -0.1}], "angles_degrees": {"C–Se–C": [99]}, "centre's_charge_e": {"intrinsic": 0.21, "Bader": 0.28}, "dipole_moment_D": 1.47, "highest_filled_level_eV": -5.99, "orbital_gap_eV": 5.25, "zero_point_energy_kJ_per_mol": 477.9, "entropy_at_298_K_J_per_mol_K": 443, "strongest_harmonic_infrared_bands_[cm⁻¹,km/mol]": [[715, 67], [759, 69], [1516, 47], [1645, 37], [3208, 34]], "atoms_Å": "Se 0.000 0.000 0.000; C 1.785 -2.225 -0.095; C 2.544 -3.261 0.433; C 2.631 -3.433 1.805; C 1.948 -2.571 2.652; C 1.172 -1.548 2.133; C 1.096 -1.371 0.756; H 1.739 -2.072 -1.166; H 3.080 -3.925 -0.235; H 3.231 -4.236 2.215; H 2.009 -2.703 3.726; H 0.629 -0.884 2.793; C 1.918 1.693 1.337; C 2.301 2.785 2.099; C 1.346 3.663 2.595; C 0.004 3.439 2.333; C -0.388 2.336 1.588; C 0.570 1.465 1.086; H 2.664 1.016 0.940; H 3.352 2.956 2.297; H 1.650 4.518 3.186; H -0.747 4.115 2.723; H -1.439 2.145 1.407"}}, {"species": "SePh", "name": "phenylselenium", "formula": "C6H5Se", "spin": "doublet", "⟨S²⟩_in_ωB97M-V": 0.765, "starts_relaxed": {"by the learned potential": 16, "by DFT, until clearly higher": 1}, "in_PBE0-D3(BJ)": {"bonds_to_the_centre": [{"ligand": "Ph", "count": 1, "distances_Å": {"Se–C": 1.866}, "bond_order": 1.16, "relaxed_force_constant_N_per_m": 319, "ligand's_intrinsic_charge_e": -0.02}], "centre's_charge_e": {"intrinsic": 0.02, "Bader": 0.09}, "centre's_intrinsic_spin_population": 0.84, "dipole_moment_D": 2.55, "highest_filled_level_eV": -6.3, "orbital_gap_eV": 2.5, "zero_point_energy_kJ_per_mol": 237.8, "entropy_at_298_K_J_per_mol_K": 332, "strongest_harmonic_infrared_bands_[cm⁻¹,km/mol]": [[701, 39], [768, 36], [1084, 17], [1473, 15], [1626, 21]], "atoms_Å": "Se 0.000 0.000 0.000; C 1.401 -0.110 2.474; C 1.727 0.323 3.745; C 1.107 1.447 4.279; C 0.157 2.139 3.537; C -0.175 1.713 2.265; C 0.444 0.580 1.717; H 1.876 -0.984 2.048; H 2.467 -0.214 4.325; H 1.364 1.784 5.275; H -0.325 3.015 3.955; H -0.914 2.243 1.678"}}, {"species": "Ph", "name": "phenyl radical", "formula": "C6H5", "smiles": "[c]1ccccc1", "spin": "doublet", "⟨S²⟩_in_ωB97M-V": 0.759}], "run_times": ["search over shapes, conformers and spins, with the learned potential OrbMol-v2, 3 runs (11 to 23 atoms): 17 to 138 s each on 4 vCPUs (AMD EPYC).", "PBE0-D3(BJ) relaxations and vibrations, in the DFT code (23 atoms): 187 s on 16 vCPUs (AMD EPYC).", "single points in four functionals, with PBE0's charges and bond orders, in the DFT code (23 atoms): 154 s on 16 vCPUs (AMD EPYC).", "PBE0-D3(BJ) relaxations and vibrations, in the DFT code, 2 runs (11 to 12 atoms): 28 to 267 s each on 4 vCPUs (AMD EPYC).", "single points in four functionals, with PBE0's charges and bond orders, in the DFT code, 2 runs (11 to 12 atoms): 41 to 213 s each on 4 vCPUs (AMD EPYC).", "CCSD(T) in a triple-zeta basis, and MP2 in a quadruple-zeta one, in the DFT code (23 atoms): 46 s on one H200.", "CCSD(T) in a triple-zeta basis, and MP2 in a quadruple-zeta one, in the DFT code, 2 runs (11 to 12 atoms): 76 to 761 s each on 16 vCPUs (AMD EPYC).", "PBE0-D3(BJ) single points of the two unrelaxed fragments, in the DFT code (12 atoms): 14 s on 8 vCPUs (AMD EPYC)."]}